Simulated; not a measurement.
{"defect": "a dangling bond on Si, backed by two C and one N", "passivant": "B in place of the Si", "place": "0.7 Å into the 4H-SiC from interface 2, 4H-SiC(11-20) under nitrided SiO₂", "stack": "nitrided SiO₂ on 4H-SiC(11-20)", "series": ["one dangling bond's passivants (at H164, a dangling bond on Si, backed by two C and one N) in a stack of nitrided SiO₂ on 4H-SiC(11-20), by the passivant", "B in place of the Si on the dangling bonds in a stack of nitrided SiO₂ on 4H-SiC(11-20)"], "model": "The clean cell has 251 atoms and is 10.7 × 10.1 Å in the plane. It repeats 15 Å of 4H-SiC and 12 Å of amorphous SiO₂, with no vacuum. In the plane the 4H-SiC has r²SCAN's lattice constant (a = 3.078 Å). The film is one small, fully bonded network of about 2.3 g/cm³, which stands in for the glass. Each face has seven Si–O and one C–Si bonds to the film, with six threefold N atoms in place of C. The cell is one of 48 networks that were annealed by switching bonds under a model of springs, with four H atoms on chosen sorts of site. The learned potential PET-MAD relaxed the lowest, and r²SCAN chose among eight for a low energy, a clean gap, a small field in the channel and a usual density. The cell was aged until 47 anneals and pushes with PET-MAD proposed nothing that r²SCAN put 0.01 eV lower. r²SCAN then relaxed its atoms and its period. A real interface has many local structures, and this is only one.", "method": "Plane-wave PAW DFT in our DFT code, with waves that fade out about a cutoff of 510 eV and end at 561, the one k-point (¼, ¼, ¼) and 0.01 eV of Gaussian smearing. The meta-GGA r²SCAN and the screened hybrid HSE06 each relaxed all the atoms, at a fixed lattice. The learned potential PET-MAD, which knows no charge, relaxed 12 starts of the bare defect and 16 with the passivant, and proposed their forms. Rough neutral single points, and then the relaxed states' orbitals, suggested which charges could be stable with the Fermi level between about -1.6 and 4.7 eV on HSE06's scale below. No charge past ±4 was tried, nor past ±2 in a cell that differs from the clean one only by an O atom or an added H. r²SCAN relaxed the likeliest forms, and any that were built by rule, with the charge +1, 0 or −1 when bare and +2, +1, 0, −1 or −2 with the passivant. HSE06 relaxed the lowest of them, and further starts. Each charge's lowest state was then solved again with a free spin and a search for lower electronic states. A charge counts only if it stays at the defect, and its periodic images are removed by this study's own solution of Komsa and Pasquarello's model for layered dielectrics. The single points are only of the charges that HSE06 holds. So small a cell can't show a shallow level. A layer's band edges are calculated apart, in the same functional on a k-mesh, and lined up by the potential at its inner atoms. They are the bulk material's, and lack a thin layer's confinement, though a monolayer's are those of the lone sheet. A crystal's have r²SCAN's shift from spin–orbit coupling, which nothing else has, and a glass's lie in the tails of its bands. No energy has vibrations or temperature.", "known_errors": "Against 10 measured activation energies of H₂'s reaction with dangling bonds and of the H's loss, with zero-point terms, HSE06 was 0.35 eV off on average (16% of their size). That missed our marks, but beat predicting no change between like cases. The others' mean misses were: HISS 0.36 eV (17%), r²SCAN 0.39 eV (18%). At the Si and Ge of a channel, its barriers counted from H₂ in the gas were on average 0.33 eV too low (21%), and its energies to free an H atom 0.48 eV too high (18%). Some of the measured barriers count from H₂ dissolved in the oxide, which could move that first error by 0.1 eV (6%) either way. Those are all in Si, SiGe, SiC or SiO₂, and no other material's, passivant's or step's energy was checked. r²SCAN's anharmonic X–H stretches were on average 2.6% from 12 measured ones, some of them on free surfaces. That failed our check, as it did no better between like cases than predicting no change. Against 10 measured levels of dangling bonds at Si and SiC under SiO₂, HSE06 was 0.58 eV off on average (28% of the gap). That failed our check, as it did no better between like cases than predicting no change. On Si its +1/0 levels were on average 0.31 eV too low (28%), and its 0/−1 levels 0.13 eV too high (12%). On SiC those of a C adatom over a second-layer C, which may not be the measured centre, were 2.01 eV too high (62%). On the hollow site, which was tried afterwards, its +1/0 level was 0.43 eV too low (13%), and its 0/−1 level 0.92 eV too high (28%). Against 46 measured levels of main-group defects in bulk crystals, placed in the middle of such stacks' channels, HSE06 gave a value for 43, and was 0.13 eV off on average (7% of the gap). That missed our marks, but beat predicting no change between like cases. Against 24 measured levels of transition metals placed likewise, HSE06 was 0.18 eV off on average (13% of the gap). That passed our check. Against 9 measured levels in insulators, which are less surely assigned, HSE06 gave a value for 7, and was 0.54 eV off on average (8% of the insulator's calculated gap), mostly too low. That missed our marks, but beat predicting no change between like cases. Against 36 measured valence offsets at insulators, HSE06 was 0.73 eV off on average (36% of their size), mostly too low. That missed our marks, but beat predicting no change between like cases. HSE06's isotropic hyperfine couplings were a median of 22% from 9 measured ones. That missed our marks, but beat predicting no change between like cases. A 4×4 k-mesh moved r²SCAN's formation energies of seven defects by up to 0.03 eV (about 1%) in a stack on Si that is 12 Å wide, and a Si vacancy's by 0.18 eV (about 5%) in one of 11 Å. The search for forms had one round unless the method says two, and it can miss a lower one, above all in a glass. After one round, a harder search put some charge over 0.1 eV lower in r²SCAN in 18 of 70 random defects, by 0.55 eV on average (19% of those formation energies) and up to 1.3. After two, a third round did so in 8 of 50 others, by 0.47 eV on average (23% of those formation energies) and up to 1.0. A state with fewer than two unpaired electrons had our DFT code's light search for lower electronic states, and its standard one lowered none of 180 such states. In 139 defects, VASP's r²SCAN levels on the same structures differed by 0.02 eV on average (0.8% of the first layer's HSE06 gap). In 73 cases drawn at random, a wider search from another seed found a passivated form over 0.1 eV lower in r²SCAN for 21, by up to 3.44 eV (74% of its binding energy). In 69 cases, VASP's r²SCAN binding energy on the same structures differed by 0.03 eV on average (0.5%).", "notes": ["With the passivant: At a level outside the gap of 4H-SiC, one of the two charges would in time give its carrier to those bands. It stays at the defect here, since this thin cell's gap is wider or its own atoms hold it."], "conventions": "Edges, levels and orbitals count from each functional's own valence edge of 4H-SiC, where that layer comes nearest to the bare defect. A built-in field makes that edge vary with depth, which moves any energy that changes the charge. A binding energy is what it takes to remove the passivant, and a reaction energy is negative where passivation gives energy off. A solid element has its r²SCAN structure, a dense k-mesh, and no spin unless it's Cr, Mn, Fe, Co or Ni. An energy at an edge or at mid-gap has the Fermi level there in 4H-SiC, and each defect in its lowest held charge. Atoms keep their numbers in the clean stack, added ones follow those, and z runs across the layers. Each near atom is at its periodic image nearest the defect, so a bond may cross the cell's edge. An IAO charge is an atom's charge in our DFT code's intrinsic atomic orbitals.", "band_edges_eV": {"HSE06": {"4H-SiC": {"valence": 0.0, "conduction": 3.13}, "amorphous SiO₂": {"valence": -2.6, "conduction": 4.88}}, "HISS": {"4H-SiC": {"valence": 0.0, "conduction": 3.67}, "amorphous SiO₂": {"valence": -2.97, "conduction": 5.57}}, "TASK": {"4H-SiC": {"valence": 0.0, "conduction": 2.96}, "amorphous SiO₂": {"valence": -2.42, "conduction": 6.07}}, "r²SCAN": {"4H-SiC": {"valence": 0.0, "conduction": 2.6}, "amorphous SiO₂": {"valence": -2.16, "conduction": 4.2}}, "G₀W₀ from HSE06, in the bulk crystal, on HSE06's scale, with no like correction to the defect's levels": {"known_error": "G₀W₀'s edges aren't shown to be better than the hybrids'. It has no vertex terms or vibrations, its gap of Si is 1.41 eV, or 26% over the 1.12 measured at room temperature, and a start from r²SCAN made seven crystals' gaps 6 to 15% narrower.", "4H-SiC": {"valence": -0.68, "conduction": 3.01}}}, "reaction_energy_at_mid-gap_eV": {"exchanging atoms with α-rhombohedral B and Si": {"HSE06": -0.24, "HISS": -0.12, "r²SCAN": -0.13}}, "effect on the gap of 4H-SiC": {"bare, it has a deep level in the gap; with the passivant, it is neutral across the gap": ["HSE06", "HISS", "TASK", "r²SCAN"]}, "lowest_held_charges_as_the_Fermi_level_rises_through_that_gap": {"bare": {"HSE06": ["+1", "0", "−1"], "HISS": ["+1", "0", "−1"], "TASK": ["+1", "0", "−1"], "r²SCAN": ["+1", "0", "−1"]}, "passivated": {"HSE06": ["0"], "HISS": ["0"], "TASK": ["0"], "r²SCAN": ["0"]}}, "charge_transition_levels_eV": {"bare": {"+1/0": {"HSE06": 1.41, "HISS": 1.66, "TASK": 1.07, "r²SCAN": 0.93}, "0/−1": {"HSE06": 2.77, "HISS": 3.23, "TASK": 2.63, "r²SCAN": 2.37}}, "passivated": {"+1/0": {"HSE06": -0.85, "HISS": -0.48, "TASK": -1.13, "r²SCAN": -1.1}, "0/−1": {"HSE06": 3.38, "HISS": 3.83, "TASK": 3.2, "r²SCAN": 2.91}, "−1/−2": {"HSE06": 3.83, "HISS": 4.33, "TASK": 3.48, "r²SCAN": 3.4}}}, "agreement_of_the_functionals": {"all_give_the_reaction_with_the_elements_one_sign": true}, "bare_at_mid-gap_in_HSE06": [{"charge": "0", "net_spin_moment_mu_B": 1, "atoms": [{"atom": "Si1", "bonds_angstrom": {"N2": 1.78, "C20": 1.91, "C8": 1.935}, "bond_angles_degrees": [106.2, 108.5, 115.8], "iao_charge": 0.86, "iao_charge_in_the_clean_stack": 1.02}], "largest_move_of_a_host_atom_angstrom": {"within 5 Å": 0.01, "beyond": 0.01}, "hirshfeld_spins": {"Si1": 0.6}, "hyperfine_couplings_MHz": [{"atom": "Si1", "isotope": "Si-29", "isotropic": -722.8, "principal_values": [-861.8, -653.7, -652.9]}, {"atom": "C20", "isotope": "C-13", "isotropic": 35.4, "principal_values": [29.4, 29.8, 47.1]}, {"atom": "C8", "isotope": "C-13", "isotropic": 34.1, "principal_values": [28.0, 28.3, 46.1]}, {"atom": "Si21", "isotope": "Si-29", "isotropic": -26.0, "principal_values": [-31.3, -23.6, -23.0]}], "localised_orbitals": [{"eV": 0.82, "spin": "up", "filling": 1.0, "share_on_the_near_atoms": 0.86, "largest_shares": {"Si1": 0.5, "C20": 0.09, "C8": 0.08}}, {"eV": 3.35, "spin": "down", "filling": 0.0, "share_on_the_near_atoms": 0.79, "largest_shares": {"Si1": 0.46}}], "included_correction_for_periodic_images_eV": 0.0}], "passivated_in_HSE06": [{"charge": "+1", "net_spin_moment_mu_B": 1, "atoms": [{"atom": "B252", "bonds_angstrom": {"N2": 1.351, "C20": 1.467}, "bond_angles_degrees": [153.3], "iao_charge": 0.41}, {"atom": "C8", "bonds_angstrom": {"Si176": 1.894, "Si7": 1.908, "Si21": 1.922}, "bond_angles_degrees": [105.4, 114.9, 126.4], "iao_charge": -0.85, "iao_charge_in_the_clean_stack": -1.08}], "new_bonds_angstrom": {"N2–B252": 1.35, "C20–B252": 1.47}, "largest_move_of_a_host_atom_angstrom": {"within 5 Å": 0.31, "beyond": 0.12}, "hirshfeld_spins": {"C8": 0.6}, "hyperfine_couplings_MHz": [{"atom": "C8", "isotope": "C-13", "isotropic": 84.4, "principal_values": [20.3, 21.0, 211.8]}, {"atom": "Si7", "isotope": "Si-29", "isotropic": 38.9, "principal_values": [35.1, 39.1, 42.5]}, {"atom": "Si176", "isotope": "Si-29", "isotropic": 36.0, "principal_values": [34.0, 36.1, 38.0]}, {"atom": "Si21", "isotope": "Si-29", "isotropic": 31.8, "principal_values": [30.8, 31.3, 33.3]}], "localised_orbitals": [{"eV": 1.15, "spin": "down", "filling": 0.0, "share_on_the_near_atoms": 0.73, "largest_shares": {"C8": 0.51}}, {"eV": 2.96, "spin": "up", "filling": 0.0, "share_on_the_near_atoms": 0.71, "largest_shares": {"B252": 0.29, "C20": 0.06, "Si33": 0.05, "N2": 0.05}}, {"eV": 3.0, "spin": "down", "filling": 0.0, "share_on_the_near_atoms": 0.7, "largest_shares": {"B252": 0.28, "C20": 0.06, "Si33": 0.06, "N2": 0.05}}], "included_correction_for_periodic_images_eV": 0.08}, {"charge": "0", "net_spin_moment_mu_B": 0, "atoms": [{"atom": "B252", "bonds_angstrom": {"N2": 1.517, "C20": 1.624, "C8": 1.678}, "bond_angles_degrees": [117.1, 118.1, 122.2], "iao_charge": 0.32}], "new_bonds_angstrom": {"N2–B252": 1.52, "C8–B252": 1.68, "C20–B252": 1.62}, "largest_move_of_a_host_atom_angstrom": {"within 5 Å": 0.2, "beyond": 0.08}, "included_correction_for_periodic_images_eV": 0.0, "near_atoms_angstrom": {"B252": [0.0, 0.0, 0.0], "N2": [-0.21, 1.5, -0.15], "C20": [-1.02, -0.79, 0.99], "C8": [1.44, -0.75, -0.41], "Si17": [0.73, 2.29, 1.15], "Si33": [-0.19, -0.2, 2.67], "Si21": [2.46, -0.2, 1.18], "Si11": [-1.77, 2.33, -0.36], "Si29": [-2.85, -0.18, 1.09], "Si19": [-1.02, -2.71, 1.09], "Si176": [2.6, 0.04, -1.74], "Si7": [1.47, -2.75, -0.44], "C34": [-0.17, 1.69, 2.7], "C22": [2.49, 1.69, 1.19], "C40": [1.58, -0.84, 2.69], "N6": [-0.12, -3.46, -0.21], "C30": [-2.84, 1.7, 1.07]}}, {"charge": "−1", "net_spin_moment_mu_B": 1, "atoms": [{"atom": "B252", "bonds_angstrom": {"N2": 1.566, "C20": 1.655, "C8": 1.716}, "bond_angles_degrees": [117.7, 118.4, 123.8], "iao_charge": 0.04}], "new_bonds_angstrom": {"N2–B252": 1.57, "C8–B252": 1.72, "C20–B252": 1.66}, "largest_move_of_a_host_atom_angstrom": {"within 5 Å": 0.16, "beyond": 0.06}, "hirshfeld_spins": {"B252": 0.28, "Si33": 0.08, "Si21": 0.07, "Si17": 0.06}, "hyperfine_couplings_MHz": [{"atom": "B252", "isotope": "B-11", "isotropic": 41.7, "principal_values": [15.3, 15.8, 94.1]}, {"atom": "Si17", "isotope": "Si-29", "isotropic": -27.3, "principal_values": [-31.1, -25.7, -25.0]}, {"atom": "Si21", "isotope": "Si-29", "isotropic": -22.1, "principal_values": [-27.9, -19.4, -18.8]}, {"atom": "Si33", "isotope": "Si-29", "isotropic": -11.0, "principal_values": [-18.8, -7.5, -6.7]}], "localised_orbitals": [{"eV": 3.01, "spin": "up", "filling": 1.0, "share_on_the_near_atoms": 0.76, "largest_shares": {"B252": 0.3, "Si33": 0.07, "Si21": 0.06, "N2": 0.06}}], "included_correction_for_periodic_images_eV": 0.06}, {"charge": "−2", "net_spin_moment_mu_B": 0, "atoms": [{"atom": "B252", "bonds_angstrom": {"N2": 1.604, "C20": 1.687, "C8": 1.778}, "bond_angles_degrees": [116.9, 116.9, 123.0], "iao_charge": -0.15}], "new_bonds_angstrom": {"N2–B252": 1.6, "C8–B252": 1.78, "C20–B252": 1.69}, "largest_move_of_a_host_atom_angstrom": {"within 5 Å": 0.19, "beyond": 0.06}, "localised_orbitals": [{"eV": 3.17, "spin": "both", "filling": 1.0, "share_on_the_near_atoms": 0.75, "largest_shares": {"B252": 0.25, "Si33": 0.07, "Si21": 0.07, "C8": 0.05}}], "included_correction_for_periodic_images_eV": 0.25}], "charges_tried_and_not_held_with_the_passivant": {"HSE06": {"+2": "a hole lay in the stack's own filled states, wholly or in part"}, "r²SCAN": {"+2": "a hole lay in the stack's own filled states, wholly or in part"}}, "run_times": ["r²SCAN relaxation in our DFT code, 5 runs (250 to 251 atoms): 35 to 96 s each on 16 vCPUs (AMD EPYC).", "search of the defect's forms with the learned potential PET-MAD, 2 runs (250 atoms): 278 to 285 s each on 16 vCPUs (AMD EPYC, Intel Xeon).", "r²SCAN single point with a search for lower states in our DFT code, 4 runs (250 to 251 atoms): 76 to 328 s each on 16 vCPUs (AMD EPYC, Intel Xeon).", "r²SCAN rough single points on the proposed forms in our DFT code, 3 runs (250 atoms): 33 to 67 s each on 16 vCPUs (AMD EPYC, Intel Xeon).", "HSE06 relaxation in our DFT code (251 atoms): 246 s on 16 vCPUs (AMD EPYC).", "HSE06 single point with a search for lower states in our DFT code, 4 runs (250 to 251 atoms): 25 to 39 s each on one H200.", "HSE06 relaxation in our DFT code, 3 runs (250 atoms): 13 to 22 s each on one H200.", "HISS single point with a search for lower states in our DFT code, 4 runs (250 to 251 atoms): 39 to 83 s each on one H200.", "TASK single point with a search for lower states in our DFT code, 4 runs (250 to 251 atoms): 71 to 154 s each on 16 vCPUs (AMD EPYC).", "r²SCAN relaxation in our DFT code, 10 runs (250 atoms): 11 to 25 s each on one H100.", "r²SCAN single point with a search for lower states in our DFT code, 4 runs (250 atoms): 10 to 23 s each on one H100.", "HSE06 relaxation in our DFT code, 5 runs (250 atoms): 12 to 24 s each on one H100.", "HSE06 single point with a search for lower states in our DFT code, 5 runs (250 atoms): 27 to 39 s each on one H100.", "HISS single point with a search for lower states in our DFT code, 4 runs (250 atoms): 41 to 57 s each on one H100.", "TASK single point with a search for lower states in our DFT code, 4 runs (250 atoms): 11 to 17 s each on one H100."]}